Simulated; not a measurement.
{"formula": "Li4Cu3AcF12", "space_group": "Im-3", "property": "band gap", "method": {"name": "HSE06, without phonons or spin–orbit coupling", "program": "dft", "known_error": "In our tests HSE06 and r²SCAN disagreed on which magnets are half-metals, as on Co₂MnSi and Co₂FeSi, and we have no test of one spin's gap against measurement."}, "notes": ["HSE06 exaggerates a metal's splitting of the spins, and can make a half-metal of one that really has no such gap, or no moments.", "The calculation keeps the crystal's symmetry, so it could miss a gap that needs orbitals or charges to order, or atoms to pair.", "The remaining notes are on the crystal's structure and ground state.", "Without a U, r²SCAN can turn an insulating oxide or halide with moments into a metal.", "r²SCAN can give a metal moments that are too large, or that the real one lacks, and can choose the wrong order."], "caution": "The crystal's structure or ground state is in some doubt; see the notes after the results.", "values": {"band_gap_eV": 0.0, "gap_of_one_spin_eV": 6.86, "sizes_of_the_largest_moments_within_atomic_spheres_μB": {"Cu": 0.57}}, "structure": {"cell": {"a": 7.506}, "sites": [["Li", "8c", 0.25, 0.25, 0.25], ["Cu", "6b", 0, 0.5, 0.5], ["Ac", "2a", 0, 0, 0], ["F", "24g", 0, 0.1748, 0.3035]], "relaxed_in": "r²SCAN", "starting_structure": "a calculated one from the Alexandria database"}, "ground_state": {"method": "r²SCAN", "program": "dft", "energy_above_hull_meV_per_atom": 29, "band_gap_eV": 0.0, "magnetic_order": "ferromagnetic", "kind_of_order_is_decided_in_this_method": false}, "notes_on_the_results": {"notes": ["It is a half-metal in HSE06: the majority spin has a gap of 6.86 eV, with the Fermi level about 4.2 eV above the gap's lower edge.", "In r²SCAN it is a half-metal too.", "The remaining notes are on the crystal's structure and ground state.", "The magnetic order is undecided, since the lowest states are too close to rank with confidence.", "The ground state's Fermi level lies less than 0.1 eV above a gap of about 1.8 eV, with 1 electron between them for every 20 atoms, and less than 0.1 eV below a gap of about 2.9 eV, with 2 holes between them for every 20 atoms. A functional without exact exchange, or a high symmetry, can spread out a carrier that the real crystal traps.", "A further run with spin–orbit coupling ended with markedly other moments than the ground state's, which may or may not be the coupling's doing."]}, "run_times": {"this_property": ["HSE06 single point with band energies, 2 runs (20 atoms, 4×4×4 k-mesh, bands at 3 k-points, spin-polarised): 49 to 95 s each on 32 vCPUs (Intel Xeon).", "PBEsol+U single point, 2 runs (20 atoms, 3×3×3 k-mesh, spin-polarised): 10 to 27 s each on 4 vCPUs (Intel Xeon).", "PBEsol+U search for the lowest filling of the orbitals (20 atoms, 3×3×3 k-mesh, spin-polarised, light settings): 10 s on 4 vCPUs (Intel Xeon).", "Together these used 80 vCPU-minutes."]}}